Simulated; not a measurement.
{"property": "capture of carriers at a defect's level", "host": "diamond", "formula": "C", "space_group": "Fd-3m", "defect": "B on a site of C next to an interstitial C", "symbol": "B_C–C_i", "level": "(-1/-2)", "series": ["Capture at the levels of B_C–C_i in diamond", "Capture at the (-1/-2) level of B_C in diamond, alone and with a neighbouring defect", "Capture at the (-1/-2) level of C_i in diamond, alone and with a neighbouring defect"], "method": "Every value is calculated by DFT, and not measured, in our plane-wave PAW DFT code. Each is under its method's name: the screened hybrid HSE06; DD-r²SCAN, which is r²SCAN with a share of 1/ε∞ = 0.173 of unscreened exact exchange; the middle-range hybrid HISS; or plain r²SCAN, whose gap is too narrow. The cell has 216 sites, on r²SCAN's lattice, with a shifted 2×2×2 k-mesh and smooth cutoffs centred on 390 eV (HSE06, DD-r²SCAN, HISS and r²SCAN). Each charge's start came from a search of many sites, shapes and spins in r²SCAN and HSE06, on an earlier build. HSE06 relaxed those starts. To find two states that a downhill path joins, one charge's structure is then given the other charge and relaxed. Each method relaxed both states at those spins, and followed each along the line through the minima, with closed shells kept unpolarised. Lower electronic states were searched for at both minima's structures, and not at the other points. The points take a looser SCF tolerance than the default, which moved a test's energy by under 0.2 meV. Where the carrier leaves its orbital on the defect, the difference of the two curves is extended as a straight line. Levels have Kumagai and Oba's correction (Phys. Rev. B 89, 195205), and count from that method's own band edges. Cross-sections follow Alkauskas, Yan and Van de Walle (Phys. Rev. B 90, 075202), on each method's anharmonic curves. All take HSE06's electron–phonon coupling with the bands within 26 meV of the edge, uncorrected for the cell's charge, and a point charge's Sommerfeld factor at HSE06's harmonic mean mass. That analysis is by our own code. There is no spin–orbit coupling, dispersion term, vibrational entropy or narrowing of the gap by vibrations.", "lab_check": {"result": "This kind missed most of the marks that were set before it was compared with measurements. Only its levels passed. The figures are HSE06's, mostly for Si, Ge and GaN, and no gate oxide or silicon nitride was checked.", "levels": "Passed in HSE06 and DD-r²SCAN, and missed in the other two. 55 of 57 were found, and missed by 0.13 eV on average (10% of the gap), and by up to 0.67. DD-r²SCAN's missed by 0.13, HISS's by 0.18 and r²SCAN's by 0.28. Differences within a host missed by 0.14 eV, which is 90% of their mean size, though those over 0.2 eV had the right sign in 93% of pairs. The only three in oxides (Ga₂O₃ and ZnO) were all about 0.4 eV too shallow (34 to 71% of their depth). HSE06's gaps of GaN and AlN are 8% too narrow, and the other hybrids' 5 to 16% too wide. Oxides' gaps may be further off.", "relaxation_energies": "Missed. 20 were too large by 0.17 eV on average (53% of the measured mean), as an offset and not a factor, and the other hybrids' were larger still. In GaN about 0.07 eV of that comes from how the measured ones are defined. Changes within a host were good to 28%, and those over 0.1 eV had the right sign in 96% of pairs. Ten phonon energies were 37% too low, largely as they leave out the ions beyond the cell.", "light": "Missed. All 16 energies were too low, by 0.45 eV on average (17%; DD-r²SCAN's missed by 12% and HISS's by 11%) and by up to 1.3 in ZnO, though changes over 0.2 eV within a host all had the right sign. Ten widths in GaN were within 11% on average, but their order was unreliable.", "cross_sections": "Missed badly. 30 of 44 got a value. The 16 that release under three times their relaxation energy were off by a median factor of 10, and by up to 10⁵. The other 14 were off by a median factor of about 6,000, and by up to 10¹⁰ or more, nearly all too low, as were all 7 at attractive centres.", "barriers": "Missed. The cross-sections' own had a value for only 11, which missed by 0.02 eV on average, or as much as their size. Of the 16 classical barriers on the curves, 8 were under 0.1 eV, and the rest were 0.12 to 2.3 eV. So a high barrier or a small cross-section here doesn't show that the real capture is slow."}, "known_error": "A random sample, of 69 levels of 25 defects, was repeated in HSE06 in a cell about twice as large, at one k-point. In gaps over 2 eV the levels moved by 0.3% of the gap on average, the relaxation energies by 1.5% of their mean and the barriers by 5% of theirs. In narrower gaps those were 1.3%, 7% and 27%, the last mostly in a few cases. Cross-sections typically moved under twofold, but at worst by over 10⁵ (in Ge). By the later, fuller set of those repeats, about one in nine distances between the minima, and one in seven Huang–Rhys factors, moved by 10% or more. Searching 26 crossings in all coordinates changed their barriers by about 20% of their mean, and lowered 5 by over 0.1 eV. In a small cell, VASP's HSE06 repeated 172 sums of the two relaxation energies to 0.3% of their mean in the wider gaps, and to 0.5% in the narrower. In one more it ended in another electronic state, and was 55% higher. A barrier that rests on an extended curve is rough. Searching 61 defects again, with three times the random moves, found a lower state at 7 of their 183 stable charges (4%).", "definitions": "Q is the mass-weighted distance along the straight line from the higher charge's minimum (x = 0) to the lower's (x = 1). A charge's relaxation energy is its energy at the other's structure above its own minimum. Its phonon energy is from the cell's curvature along Q about that minimum, and its Huang–Rhys factor counts the phonons in its relaxation. A barrier on the curves is the least classical energy at which the two states meet, with the carrier at its band's edge. Tunnelling or a crossing off the line can make a real activation energy far lower, and a repulsive centre's field adds to it. Marcus's is (released − λ)²/4λ, for the mean relaxation energy λ, where the two are within twofold. A capture is inverted if it releases more than the final charge's relaxation energy. Light's energies are vertical ones, between the level and that band's edge. They're given where they lie in the gap and both charges keep the carrier on the defect, and don't show that it glows. A width is at half height, for a Gaussian. It takes one vibration along the line for all those in the cell, and so is narrower than they would give wherever soft and stiff ones both take part. A cross-section is for direct capture by many phonons alone, into one final structure, and is the coefficient over √(3kT/m), with the density-of-states mass. It leaves out capture through excited or hydrogen-like states, other vibrations, Auger capture and light, so a real one can be far larger. The carrier is taken to be in its band, though many oxides trap holes by themselves. A host's atom between the sites, with an empty site beside it, has sometimes just swung aside by about 1 Å, with its bonds whole. A small v is a vacancy.", "notes_with_values_in_HSE06_unless_they_name_another_method": ["Some of these results are doubtful; see the notes after them."], "band_gap_eV": {"HSE06": 5.29, "DD-r²SCAN": 5.59, "HISS": 6.02, "r²SCAN": 4.36}, "level_above_valence_band_eV": {"HSE06": 5.08, "DD-r²SCAN": 5.33, "HISS": 5.69, "r²SCAN": 4.51}, "distance_between_the_minima_u½Å": {"HSE06": 0.24, "DD-r²SCAN": 0.24, "HISS": 0.24, "r²SCAN": 0.23}, "longest_move_of_an_atom_Å": {"HSE06": 0.02, "DD-r²SCAN": 0.02, "HISS": 0.02, "r²SCAN": 0.02}, "states": [{"charge": -1, "net_spin_μB": 0, "structure_in_HSE06": "One B lies on a 4-fold site of C, with 4 C at 1.60 to 1.62 Å. One C lies 0.66 Å from a 4-fold site of C, with 3 C at 1.30 to 1.41 Å. Those two atoms are 2.58 Å apart. Of the host's other atoms, these have drawn apart: C–C from 1.54 to 2.23 Å and C–C from 1.54 to 2.19 Å.", "relaxation_energy_eV": {"HSE06": 0.06, "DD-r²SCAN": 0.06, "HISS": 0.06, "r²SCAN": 0.06}, "phonon_energy_meV": {"HSE06": 92, "DD-r²SCAN": 94, "HISS": 95, "r²SCAN": 93}, "Huang_Rhys_factor": {"HSE06": 0.64, "DD-r²SCAN": 0.65, "HISS": 0.65, "r²SCAN": 0.6}}, {"charge": -2, "net_spin_μB": 1, "structure_in_HSE06": "One B lies on a 4-fold site of C, with 4 C at 1.60 to 1.62 Å. One C lies 0.66 Å from a 4-fold site of C, with 3 C at 1.30 to 1.40 Å. Those two atoms are 2.57 Å apart. Of the host's other atoms, these have drawn apart: C–C from 1.54 to 2.22 Å and C–C from 1.54 to 2.18 Å.", "relaxation_energy_eV": {"HSE06": 0.06, "DD-r²SCAN": 0.06, "HISS": 0.06, "r²SCAN": 0.05}, "phonon_energy_meV": {"HSE06": 91, "DD-r²SCAN": 93, "HISS": 94, "r²SCAN": 92}, "Huang_Rhys_factor": {"HSE06": 0.63, "DD-r²SCAN": 0.64, "HISS": 0.64, "r²SCAN": 0.59}}], "electron_capture": {"reaction": "B_C–C_i(-1) + e⁻ → B_C–C_i(-2)", "centre": "repulsive", "energy_released_eV": {"HSE06": 0.21, "DD-r²SCAN": 0.26, "HISS": 0.33, "r²SCAN": -0.15}, "Marcus's_barrier_eV": {"HSE06": 0.11, "DD-r²SCAN": 0.16, "HISS": 0.3, "r²SCAN": 0.2}, "emitted_light_eV": {"HSE06": 0.16, "DD-r²SCAN": 0.2, "HISS": 0.27}, "its_width_at_0_K_eV": {"HISS": 0.18}, "absorbed_light_that_frees_the_carrier_eV": {"HSE06": 0.27, "DD-r²SCAN": 0.32, "HISS": 0.39}, "doubts_on_the_cross_section": "In HSE06 the capture releases over three times its relaxation energy, where one vibration gives far too little, and other routes usually take over.", "direct_multiphonon_cross_section_at_300_K_cm²": {"HSE06": 4.5e-20, "DD-r²SCAN": 3e-20, "HISS": 1.3e-20, "r²SCAN": 9.2e-23}, "its_range_among_the_hybrids_in_decades": 0.5, "in_HSE06": {"coupling_eV_per_u½Å": 0.021, "coupling_taken_at": "B_C–C_i(-2)", "Sommerfeld_factor_at_300_K": 0.00065, "coefficient_at_300_K_cm³_per_s": 7.5e-13, "cross_section_cm²": {"150 K": 4.7e-21, "450 K": 1.3e-19}, "its_activation_energy_near_300_K_eV": 0.07}}, "hole_capture": {"reaction": "B_C–C_i(-2) + h⁺ → B_C–C_i(-1)", "centre": "attractive", "energy_released_eV": {"HSE06": 5.08, "DD-r²SCAN": 5.33, "HISS": 5.69, "r²SCAN": 4.51}, "barrier_on_the_curves_eV": {"HSE06": "over 2.5", "DD-r²SCAN": "over 2.5", "HISS": "over 2.5", "r²SCAN": "over 2.5"}, "Marcus's_barrier_eV": {"HSE06": "over 2.5", "DD-r²SCAN": "over 2.5", "HISS": "over 2.5", "r²SCAN": "over 2.5"}, "emitted_light_eV": {"HSE06": 5.02, "DD-r²SCAN": 5.27, "HISS": 5.63}, "its_width_at_0_K_eV": {"HSE06": 0.17, "DD-r²SCAN": 0.18, "HISS": 0.18}, "absorbed_light_that_frees_the_carrier_eV": {"HSE06": 5.14, "DD-r²SCAN": 5.39, "HISS": 5.75}, "doubts_on_the_cross_section": "In HSE06 the capture releases over three times its relaxation energy, where one vibration gives far too little, and other routes usually take over. An attractive centre often captures much faster through its hydrogen-like states.", "direct_multiphonon_cross_section_at_300_K_cm²": {"HSE06": "under 1e-24", "DD-r²SCAN": "under 1e-24", "HISS": "under 1e-24", "r²SCAN": "under 1e-24"}, "in_HSE06": {"coupling_eV_per_u½Å": 0.025, "coupling_taken_at": "B_C–C_i(-1)", "Sommerfeld_factor_at_300_K": 32.0}}, "agreement_between_methods": {"the_level_lies": {"in the gap's upper half": "HSE06, DD-r²SCAN and HISS", "outside the gap": "r²SCAN"}, "the_lower_barrier_on_the_curves_is": {"the electron's": "HSE06, DD-r²SCAN, HISS and r²SCAN"}, "the_electron's_capture_is": {"inverted": "HSE06, DD-r²SCAN and HISS", "not inverted": "r²SCAN"}, "the_hole's_capture_is": {"inverted": "HSE06, DD-r²SCAN, HISS and r²SCAN"}, "range_of_λ_among_the_hybrids_as_percent_of_its_mean": 6}, "atoms_in_HSE06": {"orbital_that_takes_the_carrier": "By Löwdin's projections at x = 0.5 and one k-point, which can make like atoms differ, it has 64% on C1 (mostly p), and 4% on the half of the atoms that is furthest from the defect.", "bonds_and_near_distances_that_change_most_Å_from_-1_to_-2": ["C14–C11 1.558 → 1.572", "C13–C10 1.558 → 1.572", "C3–C1 1.400 → 1.388", "C3–C8 1.500 → 1.490", "C1–C4 1.410 → 1.401", "C12–C9 1.499 → 1.490"], "columns": "atom | place at x = 0, in Å from the defect's middle | move to x = 1, in Å | moments at x = 0 and 1, in μB", "nearest_atoms": ["C1 | 0.88 0.32 0.88 | 0.01 0.00 0.00 | -0.42 0.06", "B1 | -0.88 -0.32 -0.88 | 0.01 0.01 0.01 | 0.01 0.01", "C2 | 0.85 -0.98 0.85 | 0.00 0.00 0.00 | 0.42 0.47", "C3 | 1.82 0.78 1.82 | -0.01 0.00 0.00 | -0.01 0.03", "C4 | -0.05 0.80 -0.05 | 0.01 0.00 0.01 | 0.01 0.05", "C5 | 0.01 -1.26 -1.82 | 0.00 0.00 0.00 | 0.00 0.01", "C6 | -1.82 -1.26 0.01 | 0.00 0.00 0.00 | 0.00 0.01", "C7 | -1.82 0.58 -1.82 | 0.00 0.00 0.00 | 0.00 0.00", "C8 | 0.88 1.54 2.70 | 0.01 0.00 0.00 | -0.03 0.00", "C9 | 1.79 -1.45 -0.09 | -0.01 -0.02 0.00 | 0.00 0.04", "C10 | -0.89 -0.36 2.61 | 0.02 0.00 -0.01 | -0.01 0.00", "C11 | 2.61 -0.36 -0.89 | -0.02 0.00 0.02 | -0.01 0.00", "C12 | 0.88 -2.22 -0.98 | 0.00 -0.01 0.00 | 0.02 0.03", "C13 | -1.80 -1.23 3.52 | 0.00 0.00 0.00 | 0.00 0.00", "C14 | 3.52 -1.23 -1.80 | 0.00 0.00 0.00 | 0.00 0.00"]}, "curves_in_HSE06": {"columns": "x | Q in u½Å | the cell's energy in eV above its own minimum, of B_C–C_i(-1) | of B_C–C_i(-2). Brackets mark a point that the curve leaves out, as one charge's electrons are changing their state there or before it, and a dash one that wasn't obtained.", "points": ["-6.75 | -1.63 | 2.596 | (2.872)", "-4.94 | -1.19 | 1.397 | (1.620)", "-3.22 | -0.78 | 0.597 | (0.770)", "-1.55 | -0.37 | 0.139 | 0.365", "0.00 | 0.00 | 0.000 | 0.057", "0.50 | 0.12 | 0.015 | 0.014", "1.00 | 0.24 | 0.059 | 0.000", "2.57 | 0.62 | 0.388 | 0.142", "4.22 | 1.02 | 1.056 | 0.603", "5.90 | 1.42 | 2.072 | 1.403", "7.65 | 1.85 | 3.503 | 2.603"]}, "host_crystal": {"primitive_cell_Å": ["0.0000 1.7799 -1.7799", "-1.7799 -1.7799 0.0000", "0.0000 1.7799 1.7799"], "supercell_matrix": [[-3, 0, 3], [-3, 0, -3], [-3, -6, -3]], "nearest_image_Å": 10.7, "means_over_directions_in_r²SCAN": {"optical_permittivity": 5.78, "static_permittivity": 5.78}, "masses_of_one_band_and_valley_in_HSE06": {"electron": {"density_of_states": 0.48, "harmonic_mean": 0.37}, "hole": {"density_of_states": 0.61, "harmonic_mean": 0.33}}}, "notes_on_the_results": {"notes_with_values_in_HSE06_unless_they_name_another_method": ["In the search for starts B_C–C_i(-1) had another spin within 0.1 eV, so its spin is undecided.", "B_C–C_i(-1) has opposed moments, and may be a broken-symmetry stand-in for its true spin state.", "In the search for starts this pair at -2 lay above its separated parts at every Fermi level, so there it isn't bound, and would last only while they can't move.", "In r²SCAN the level lies outside the gap, so one of the two charges would give up its carrier to a band."]}, "run_times": ["HSE06 relaxation and search for lower electronic states in our DFT code, 3 runs (217 atoms): 35 to 51 s each on one H100.", "HSE06 in our DFT code: both charges' relaxations, the points of both curves, and the searches for lower electronic states (217 atoms): 225 s on one H100.", "HSE06 relaxation of the perfect supercell, and band edges in the primitive cell, in our DFT code (216 atoms): 9 s on one H200.", "HSE06 electron–phonon couplings with the band edges in our DFT code (217 atoms): 151 s on one H100.", "DD-r²SCAN in our DFT code: both charges' relaxations, the points of both curves, and the searches for lower electronic states (217 atoms): 274 s on one H100.", "DD-r²SCAN relaxation of the perfect supercell, and band edges in the primitive cell, in our DFT code (216 atoms): 15 s on one H200.", "HISS in our DFT code: both charges' relaxations, the points of both curves, and the searches for lower electronic states (217 atoms): 318 s on one H100.", "HISS relaxation of the perfect supercell, and band edges in the primitive cell, in our DFT code (216 atoms): 27 s on one H200.", "r²SCAN in our DFT code: both charges' relaxations, the points of both curves, and the searches for lower electronic states (217 atoms): 1,348 s on 32 vCPUs (AMD EPYC 9755).", "r²SCAN relaxation of the perfect supercell, and band edges in the primitive cell, in our DFT code (216 atoms): 27 s on 32 vCPUs (Intel Xeon)."]}